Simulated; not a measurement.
{"formula": "MoTe2", "space_group": "P-6m2", "property": "point defect", "of": {"defect": "Nd on Mo's site", "site": ["Mo", "1a", 0, 0, 0]}, "method": {"name": "r²SCAN+rVV10 supercell at one k-point, searched from several starting structures in PBEsol, corrected for its size, and set against HSE06's band edges, with the 4f electrons of Nd held in the core, as many as Nd³⁺ has", "program": "VASP 6.6.1, with our DFT code for the band edges and the permittivity, and pydefect 0.10.1 for the correction", "known_error": "This sort of defect wasn't checked systematically, but donors' levels deeper than 0.1 eV were 0.4 eV from measured ones on average, and anion vacancies' 0.6 eV; any level at which the 4f shell of Nd gains or loses an electron is missing, and so is any charge that needs one; formation energies were 0.5 eV off for Schottky and Frenkel pairs, nearly all in halides, and a like calculation of neutral oxygen vacancies was 0.8 eV off."}, "notes": ["Charges from +3 to −1 were calculated, in a supercell of 81 atoms whose images lie 10.6 Å apart. There, at one mean-value k-point, away from Γ, VASP relaxed 16 defect structures with PBEsol, and then, with r²SCAN+rVV10, the best at each charge that the defect held. A relaxation stops, often at its first step in the second functional, once it is predicted to gain under 4 meV more in the first or 8 meV in the second, and that gain is counted. One that runs out of steps may have up to 50 meV left. The size correction (after Kumagai and Oba) uses a static permittivity of 7.2 to 19.6 by axis. Of two sites it is on the one that is lowest at a charge of −1, by 0.05 eV in PBEsol. Its other charges were started only there, and on another site its levels may differ.", "The 4f electrons of Nd are held in the core, so any band edge, level or trapping that they would bring is left out.", "The remaining notes are on the crystal's structure and ground state.", "Without spin–orbit coupling, a narrow gap in r²SCAN+rVV10 of a compound of Sb, Te, Hg or Tl can be too wide as well as too narrow."], "caution": "Some of these results are doubtful; see the notes after them.", "values": {"host_band_gap_eV": 1.28, "stable_charges": [1, 0, -1], "further_charges_may_be_stable": true, "transition_levels": [{"charges": "+1/0", "above_valence_band_eV": 0.16, "below_conduction_band_eV": 1.12}, {"charges": "0/-1", "above_valence_band_eV": 0.46, "below_conduction_band_eV": 0.82}], "formation_energy_with_fermi_level_at_valence_band_top_eV": {"+1": 3.4, "0": 3.56, "-1": 4.01}, "formation_energy_with_fermi_level_in_mid_gap_eV": null, "growth_for_these_energies": {"favours_the_defect": "most", "chemical_potentials_from_elements_at_0_K_eV": {"Nd": -4.23, "Mo": -0.6}, "in_equilibrium_with": ["solid Nd₁₀Te₁₉ (structure by analogy)", "solid NdTe₃ from the Materials Project"]}, "unpaired_electrons_outside_4f_shells": {"+1": 0, "0": 1, "-1": 2}, "capture_of_a_carrier": {"charge_before": 0, "captures": "electron", "zero_phonon_line_eV": 0.82, "relaxation_energy_eV": 0.09, "mean_phonon_energy_meV": null, "huang_rhys_factor": null, "classical_barrier_to_nonradiative_capture_eV": null, "emission_peak_if_radiative_eV": 0.73, "emission_width_at_300_K_eV": 0.16}}, "structure": {"cell": {"a": 3.54, "c": 22.015}, "sites": [["Mo", "1a", 0, 0, 0], ["Mo", "2h", "1/3", "2/3", 0.3222], ["Te", "2g", 0, 0, 0.2406], ["Te", "2g", 0, 0, 0.4037], ["Te", "2h", "1/3", "2/3", 0.0815]], "relaxed_in": "r²SCAN+rVV10", "starting_structure": "a calculated one from the Alexandria database"}, "ground_state": {"method": "r²SCAN+rVV10", "program": "our DFT code", "energy_above_hull_meV_per_atom": 11, "magnetic_order": "none"}, "notes_on_the_results": {"notes": ["Aligned by the mean electrostatic potential, HSE06's valence-band top lies 0.21 eV below r²SCAN+rVV10's, and its conduction-band bottom 0.13 eV above r²SCAN+rVV10's, whose gap is 0.94 eV with the supercell's settings. These values leave out spin–orbit coupling, which narrows the ground state's gap by 0.02 eV. Unless it is said below, a deep level stays put while those edges move, so its depth changes by that edge's shift.", "At a charge of −1, with two unpaired electrons and 84% of the atoms' spin on seven Mo, it has 6 Te at 2.98 Å, where Mo had 6 Te at 2.72 Å. At a charge of 0, with one unpaired electron and 85% of the atoms' spin on six Mo, it has 6 Te at 2.99 Å, where Mo had 6 Te at 2.72 Å. At a charge of +1, it has 6 Te at 2.98 Å, where Mo had 6 Te at 2.72 Å.", "At a charge of 0 the defect can capture an electron from the conduction-band bottom, which frees 0.82 eV. The atoms then move, by 1.9 amu^½ Å in mass-weighted distance, and give 0.09 eV to phonons, so the emission peaks at 0.73 eV. They relax too little within the cell for the phonons' energy to be told from noise, but by a classical estimate the band is 0.16 eV wide at half its height at 300 K. As it came, that energy is 19 meV, for a Huang–Rhys factor of 4.6, which is only for information. The two states' parabolas cross 1.5 eV up, which is the classical barrier to capture without light. Any error in HSE06's gap passes into these energies. This isn't the light of a transition within Nd's own d or f shells, which wasn't calculated. With so little relaxation the barrier can't be told from noise either. In our tests in GaN, this method's emission peaks were 0.15 to 0.9 eV too low.", "These numbers aren't settled, and are only for information. In mid-gap the formation energy came out at 3.37 eV.", "The level (+1/0) lies inside r²SCAN's own valence band, and would leave the gap if it moved with that edge to HSE06's. No charge more negative than −1 was calculated, though it may reach one, so a level may be missing, and the formation energy too high. This Nd has three valence electrons fewer than the Mo that it replaces, so the defect could take electrons as far as a charge of −3, and may well have further acceptor levels. Each charge's spin was chosen in PBEsol, at a k-point that splits degenerate levels, so a higher one may be the true one. Only the nearest neighbours are listed, so longer bonds may be left out.", "The remaining notes are on the crystal's structure and ground state.", "The crystal lies 11 meV per atom above another structure of this formula, a measured one (COD 9009147) in space group P6_3/mmc."]}, "run_times": {"this_property": ["Our DFT code, r²SCAN single point, 2 runs (9 atoms): 6 s (49 k-points) and 12 s (242 k-points) on 4 vCPUs (AMD EPYC).", "Our DFT code, r²SCAN single point with band energies, 3 runs (9 atoms): from 11 s (128 k-points, bands at 4 k-points) to 22 s (162 k-points, bands at 75 k-points) on 4 vCPUs (AMD EPYC), summing to 47 s.", "Our DFT code, HSE06 single point with band energies (9 atoms, 128 k-points, bands at 3 k-points): 1.9 min on 16 vCPUs (AMD EPYC).", "Our DFT code, HSE06 single point (9 atoms, 128 k-points): 57 s on 16 vCPUs (AMD EPYC).", "Our DFT code, r²SCAN DFPT Γ-point phonons, permittivity and Born charges with their ground state (9 atoms, 162 k-points, further k-points of its own for the field's response): 67 s on 16 vCPUs (AMD EPYC).", "pydefect, finite-size charge corrections, 17 runs: 2 to 6 s each on 4 vCPUs, summing to 55 s.", "Its runs, timed or not, include those on the perfect crystal, and any on an element, but not those behind its hull of competing phases."]}}